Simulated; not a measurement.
{"material": "Si₀.₉₀₆₂₅Sn₀.₀₉₃₇₅/Si₀.₅₉₃₇₅Ge₀.₄₀₆₂₅ on Si₀.₂₅Ge₀.₇₅(001)", "family": "junctions of silicon, germanium and tin", "design": {"substrate": "Si0.25Ge0.75", "face": "001", "first": "Si0.90625Sn0.09375", "second": "Si0.59375Ge0.40625"}, "junction": "Si₀.₉₀₆₂₅Sn₀.₀₉₃₇₅/Si₀.₅₉₃₇₅Ge₀.₄₀₆₂₅ on Si₀.₂₅Ge₀.₇₅(001)", "substrate": "Si0.25Ge0.75", "face": "001", "method": "VASP 6.6.1, with our DFT code for larger cells. Each layer is strained to the substrate's lattice and relaxed in r²SCAN+rVV10. Its band edges are HSE06's, plus the shift that spin–orbit coupling gives the valence edge in r²SCAN. A superlattice of the two, relaxed in r²SCAN, lines them up. An alloy's conduction edge is the centre of its lowest unfolded valley. An alloy's valence edge comes from the centre of its cell's three top levels, split again by the standard three-band formula, with its parents' calculated splitting under this strain and the cell's own strength of spin–orbit coupling. For both layers, our DFT code then relaxed the small cell and several random ones of 256 atoms in r²SCAN+rVV10, under the same strain, and calculated their levels in HSE06. The random cells' mean edges take the place of the small cell's. They are lined up with that cell by the mean potential at their atoms. The two programs' energies are matched at the small cell's highest filled and lowest empty levels, and our DFT code's unfolded weights are scaled to match VASP's in the small cell. The superlattice, the spin–orbit shift and the structures that are shown are the small cell's. In each random cell, the top levels that the strain leaves within 0.1 eV of the highest are averaged and split again, and a valley's centre leaves out levels over 1 eV above its median.", "check_against_measurements": {"summary": "Against 19 measured junctions on (001), the barrier for holes missed by 0.10 eV on average, which passed narrowly. Most were measured by only one laboratory each, 17 have pure silicon as one side, and only three differ in tin, by up to 10%. The four barriers for electrons all join silicon to alloys with at most 35% germanium, so those in germanium-rich or tin alloys are unchecked, as are junctions of germanium with its tin alloys, the (110) face and the gaps.", "properties": {"barrier for holes": {"bar": "met", "least_change_taken_as_resolved": "0.2 eV"}, "barrier for electrons": {"bar": "missed, with only four measured junctions against the six needed, though those were 0.05 eV off on average", "least_change_taken_as_resolved": "0.2 eV"}}}, "limits": "The atoms are at rest and the interfaces abrupt. Each layer is taken as coherent and uniform, whether or not it could be grown so. This method's gaps are mostly too small, by up to about 0.3 eV in cubic III–V compounds, 0.5 in cubic II–VI ones and 0.9 in ZnO, so it can close a narrow gap that is really open. The random cells' standard errors are only from the scatter between them, and their edges aren't known to have converged with their size. A widely spread valley's centre is only a rough stand-in for a band edge, since real states lie below it. It depends a little on how the two programs' energies are matched, and on how far up its levels are counted. Alloys of very unlike anions can have partly localised states above their valence edge. The check against measurements was made without the larger cells, so it doesn't test that step.", "definition": "A barrier is the step in energy that a carrier meets in passing from the first layer into the second, as the mean of the superlattice's two interfaces. For electrons it is the second layer's conduction edge less the first's, and for holes the first layer's valence edge less the second's.", "barriers_eV": {"HSE06": {"electrons": 0.124, "holes": -0.149}, "HSE06 with spin–orbit coupling": {"electrons": 0.124, "holes": -0.142}}, "alignment_as_calculated": "of type II, with electrons in the first layer and holes in the second, whose edges lie 0.66 eV apart, though its smaller barrier is near enough to zero for the method's error to change the type", "first_layer": {"material": "Si0.90625Sn0.09375", "cell": "one special quasirandom structure of 32 atoms, and 4 random cells of 256 for its edges", "unstrained_a_by_Vegards_law_A": 5.535, "mean_strain_in_plane_percent": 1.1, "strain_along_growth_axis_percent": -0.95, "mean_tensile_stress_in_plane_GPa": 1.9, "mean_bond_lengths_A": {"Si–Si": 2.38, "Si–Sn": 2.536, "Sn–Sn": 2.699}, "band_gap_eV": {"HSE06": 0.832, "HSE06 with spin–orbit coupling": 0.804}, "standard_errors_of_the_random_cells_mean_eV": {"valence_edge": 0.008, "conduction_edge": 0.002, "gap": 0.008}, "HSE06_valleys_above_conduction_edge_eV": {"Δ": [0.18, 0.18, 0.0], "X": [0.3, 0.3, 0.15], "L": [0.88, 0.88, 0.88, 0.88], "Γ": [1.95]}, "splitting_of_top_two_valence_bands_from_its_parents_under_this_strain_eV": 0.111, "small_cells_own_highest_level_above_the_valence_edge_eV": 0.03, "structure_before_relaxing": {"cell_A": [[7.914, 0.0, 0.0], [0.0, 7.914, 0.0], [0.0, 0.0, 10.957]], "symbols": ["Si", "Si", "Si", "Si", "Si", "Si", "Si", "Si", "Si", "Si", "Si", "Si", "Si", "Si", "Si", "Si", "Si", "Si", "Si", "Si", "Si", "Si", "Sn", "Si", "Si", "Si", "Si", "Si", "Si", "Sn", "Si", "Sn"], "positions_A": [[0.0, 0.0, 0.685], [1.978, 0.0, 2.054], [1.978, 1.978, 3.424], [0.0, 1.978, 4.793], [0.0, 0.0, 6.163], [1.978, 0.0, 7.533], [1.978, 1.978, 8.902], [0.0, 1.978, 10.272], [0.0, 3.957, 0.685], [1.978, 3.957, 2.054], [1.978, 5.935, 3.424], [0.0, 5.935, 4.793], [0.0, 3.957, 6.163], [1.978, 3.957, 7.533], [1.978, 5.935, 8.902], [0.0, 5.935, 10.272], [3.957, 0.0, 0.685], [5.935, 0.0, 2.054], [5.935, 1.978, 3.424], [3.957, 1.978, 4.793], [3.957, 0.0, 6.163], [5.935, 0.0, 7.533], [5.935, 1.978, 8.902], [3.957, 1.978, 10.272], [3.957, 3.957, 0.685], [5.935, 3.957, 2.054], [5.935, 5.935, 3.424], [3.957, 5.935, 4.793], [3.957, 3.957, 6.163], [5.935, 3.957, 7.533], [5.935, 5.935, 8.902], [3.957, 5.935, 10.272]]}, "structure_after_relaxing": {"cell_A": [[7.914, 0.0, 0.0], [0.0, 7.914, 0.0], [0.0, 0.0, 10.965]], "symbols": ["Si", "Si", "Si", "Si", "Si", "Si", "Si", "Si", "Si", "Si", "Si", "Si", "Si", "Si", "Si", "Si", "Si", "Si", "Si", "Si", "Si", "Si", "Sn", "Si", "Si", "Si", "Si", "Si", "Si", "Sn", "Si", "Sn"], "positions_A": [[0.043, -0.007, 0.738], [1.962, -0.002, 2.112], [1.96, 1.958, 3.426], [0.02, 1.958, 4.764], [0.023, -0.0, 6.11], [1.959, 0.012, 7.512], [1.97, 1.974, 8.917], [0.132, 1.97, 10.403], [0.022, 3.976, 0.714], [1.962, 3.959, 2.111], [1.978, 5.953, 3.404], [0.037, 5.947, 4.743], [0.132, 3.947, 6.017], [1.953, 3.939, 7.505], [1.867, 5.934, 8.805], [0.033, 5.962, 10.299], [3.921, 0.094, 0.837], [5.954, 0.02, 2.088], [5.954, 1.979, 3.453], [3.935, 1.958, 4.77], [3.937, -0.024, 6.14], [5.959, -0.081, 7.411], [5.927, 1.871, 9.02], [3.813, 1.966, 10.413], [3.936, 3.868, 0.811], [5.952, 3.936, 2.084], [5.934, 5.933, 3.425], [3.917, 5.946, 4.746], [3.819, 3.966, 6.048], [5.95, 4.042, 7.416], [6.065, 6.06, 8.902], [3.943, 5.955, 10.296]]}}, "second_layer": {"material": "Si0.59375Ge0.40625", "cell": "one special quasirandom structure of 32 atoms, and 4 random cells of 256 for its edges", "unstrained_a_by_Vegards_law_A": 5.521, "mean_strain_in_plane_percent": 1.36, "strain_along_growth_axis_percent": -1.28, "mean_tensile_stress_in_plane_GPa": 2.4, "mean_bond_lengths_A": {"Ge–Ge": 2.446, "Si–Ge": 2.411, "Si–Si": 2.371}, "band_gap_eV": {"HSE06": 0.806, "HSE06 with spin–orbit coupling": 0.786}, "standard_errors_of_the_random_cells_mean_eV": {"valence_edge": 0.001, "conduction_edge": 0.001, "gap": 0.001}, "HSE06_valleys_above_conduction_edge_eV": {"Δ": [0.23, 0.23, 0.0], "X": [0.36, 0.36, 0.18], "L": [0.58, 0.58, 0.58, 0.58], "Γ": [1.66]}, "splitting_of_top_two_valence_bands_from_its_parents_under_this_strain_eV": 0.145, "small_cells_own_highest_level_above_the_valence_edge_eV": -0.009, "structure_before_relaxing": {"cell_A": [[7.914, 0.0, 0.0], [0.0, 7.914, 0.0], [0.0, 0.0, 10.903]], "symbols": ["Ge", "Si", "Si", "Si", "Ge", "Ge", "Si", "Si", "Ge", "Si", "Si", "Si", "Si", "Si", "Si", "Ge", "Ge", "Si", "Ge", "Si", "Si", "Ge", "Ge", "Ge", "Si", "Si", "Si", "Ge", "Si", "Ge", "Ge", "Si"], "positions_A": [[0.0, 0.0, 0.681], [1.978, 0.0, 2.044], [1.978, 1.978, 3.407], [0.0, 1.978, 4.77], [0.0, 0.0, 6.133], [1.978, 0.0, 7.496], [1.978, 1.978, 8.859], [0.0, 1.978, 10.221], [0.0, 3.957, 0.681], [1.978, 3.957, 2.044], [1.978, 5.935, 3.407], [0.0, 5.935, 4.77], [0.0, 3.957, 6.133], [1.978, 3.957, 7.496], [1.978, 5.935, 8.859], [0.0, 5.935, 10.221], [3.957, 0.0, 0.681], [5.935, 0.0, 2.044], [5.935, 1.978, 3.407], [3.957, 1.978, 4.77], [3.957, 0.0, 6.133], [5.935, 0.0, 7.496], [5.935, 1.978, 8.859], [3.957, 1.978, 10.221], [3.957, 3.957, 0.681], [5.935, 3.957, 2.044], [5.935, 5.935, 3.407], [3.957, 5.935, 4.77], [3.957, 3.957, 6.133], [5.935, 3.957, 7.496], [5.935, 5.935, 8.859], [3.957, 5.935, 10.221]]}, "structure_after_relaxing": {"cell_A": [[7.914, 0.0, 0.0], [0.0, 7.914, 0.0], [0.0, 0.0, 10.901]], "symbols": ["Ge", "Si", "Si", "Si", "Ge", "Ge", "Si", "Si", "Ge", "Si", "Si", "Si", "Si", "Si", "Si", "Ge", "Ge", "Si", "Ge", "Si", "Si", "Ge", "Ge", "Ge", "Si", "Si", "Si", "Ge", "Si", "Ge", "Ge", "Si"], "positions_A": [[0.015, 0.026, 0.708], [1.975, 0.003, 2.1], [1.988, 1.986, 3.413], [0.032, 2.009, 4.752], [0.014, -0.008, 6.079], [2.006, 0.0, 7.513], [1.959, 2.011, 8.853], [0.031, 1.984, 10.217], [0.011, 3.932, 0.714], [2.003, 3.956, 2.076], [1.956, 5.929, 3.392], [0.008, 5.903, 4.73], [0.037, 3.963, 6.097], [1.976, 3.956, 7.483], [2.01, 5.902, 8.846], [0.033, 5.931, 10.207], [3.942, -0.031, 0.715], [5.94, -0.02, 2.069], [5.923, 1.99, 3.418], [3.923, 1.982, 4.779], [3.943, 0.026, 6.101], [5.909, 0.004, 7.461], [5.959, 1.987, 8.873], [3.928, 2.012, 10.244], [3.946, 3.986, 0.721], [5.912, 3.98, 2.045], [5.957, 5.926, 3.395], [3.948, 5.933, 4.757], [3.921, 3.932, 6.119], [5.939, 3.951, 7.431], [5.901, 5.925, 8.865], [3.923, 5.902, 10.237]]}}, "superlattice_before_relaxing": {"cell_A": [[7.914, 0.0, 0.0], [0.0, 7.914, 0.0], [0.0, 0.0, 32.798]], "symbols": ["Si", "Si", "Si", "Si", "Si", "Si", "Si", "Si", "Si", "Si", "Si", "Si", "Si", "Si", "Si", "Si", "Si", "Si", "Si", "Si", "Si", "Si", "Sn", "Si", "Si", "Si", "Si", "Si", "Si", "Sn", "Si", "Sn", "Si", "Si", "Si", "Si", "Si", "Si", "Si", "Si", "Si", "Si", "Si", "Si", "Si", "Si", "Si", "Si", "Ge", "Si", "Si", "Si", "Ge", "Ge", "Si", "Si", "Ge", "Si", "Si", "Si", "Si", "Si", "Si", "Ge", "Ge", "Si", "Ge", "Si", "Si", "Ge", "Ge", "Ge", "Si", "Si", "Si", "Ge", "Si", "Ge", "Ge", "Si", "Ge", "Si", "Si", "Si", "Ge", "Si", "Si", "Si", "Ge", "Si", "Ge", "Si", "Si", "Si", "Si", "Ge"], "positions_A": [[0.043, 7.907, 0.738], [1.962, 7.912, 2.112], [1.96, 1.958, 3.426], [0.02, 1.958, 4.764], [0.023, 7.914, 6.11], [1.959, 0.012, 7.512], [1.97, 1.974, 8.917], [0.132, 1.97, 10.403], [0.022, 3.976, 0.714], [1.962, 3.959, 2.111], [1.978, 5.953, 3.404], [0.037, 5.947, 4.743], [0.132, 3.947, 6.017], [1.953, 3.939, 7.505], [1.867, 5.934, 8.805], [0.033, 5.962, 10.299], [3.921, 0.094, 0.837], [5.954, 0.02, 2.088], [5.954, 1.979, 3.453], [3.935, 1.958, 4.77], [3.937, 7.89, 6.14], [5.959, 7.833, 7.411], [5.927, 1.871, 9.02], [3.813, 1.966, 10.413], [3.936, 3.868, 0.811], [5.952, 3.936, 2.084], [5.934, 5.933, 3.425], [3.917, 5.946, 4.746], [3.819, 3.966, 6.048], [5.95, 4.042, 7.416], [6.065, 6.06, 8.902], [3.943, 5.955, 10.296], [0.043, 7.907, 11.703], [1.962, 7.912, 13.077], [1.96, 1.958, 14.391], [0.02, 1.958, 15.729], [0.022, 3.976, 11.679], [1.962, 3.959, 13.076], [1.978, 5.953, 14.369], [0.037, 5.947, 15.708], [3.921, 0.094, 11.802], [5.954, 0.02, 13.053], [5.954, 1.979, 14.418], [3.935, 1.958, 15.735], [3.936, 3.868, 11.776], [5.952, 3.936, 13.049], [5.934, 5.933, 14.39], [3.917, 5.946, 15.711], [0.015, 0.026, 17.155], [1.975, 0.003, 18.547], [1.988, 1.986, 19.86], [0.032, 2.009, 21.199], [0.014, 7.906, 22.526], [2.006, 0.0, 23.96], [1.959, 2.011, 25.3], [0.031, 1.984, 26.664], [0.011, 3.932, 17.161], [2.003, 3.956, 18.523], [1.956, 5.929, 19.839], [0.008, 5.903, 21.178], [0.037, 3.963, 22.544], [1.976, 3.956, 23.93], [2.01, 5.902, 25.293], [0.033, 5.931, 26.655], [3.942, 7.883, 17.163], [5.94, 7.894, 18.517], [5.923, 1.99, 19.866], [3.923, 1.982, 21.226], [3.943, 0.026, 22.549], [5.909, 0.004, 23.909], [5.959, 1.987, 25.321], [3.928, 2.012, 26.692], [3.946, 3.986, 17.168], [5.912, 3.98, 18.493], [5.957, 5.926, 19.843], [3.948, 5.933, 21.204], [3.921, 3.932, 22.567], [5.939, 3.951, 23.878], [5.901, 5.925, 25.312], [3.923, 5.902, 26.684], [0.015, 0.026, 28.056], [1.975, 0.003, 29.448], [1.988, 1.986, 30.76], [0.032, 2.009, 32.1], [0.011, 3.932, 28.062], [2.003, 3.956, 29.424], [1.956, 5.929, 30.739], [0.008, 5.903, 32.078], [3.942, 7.883, 28.063], [5.94, 7.894, 29.417], [5.923, 1.99, 30.766], [3.923, 1.982, 32.127], [3.946, 3.986, 28.069], [5.912, 3.98, 29.393], [5.957, 5.926, 30.743], [3.948, 5.933, 32.105]]}, "superlattice_after_relaxing": {"cell_A": [[7.914, 0.0, 0.0], [0.0, 7.914, 0.0], [0.0, 0.0, 32.798]], "symbols": ["Si", "Si", "Si", "Si", "Si", "Si", "Si", "Si", "Si", "Si", "Si", "Si", "Si", "Si", "Si", "Si", "Si", "Si", "Si", "Si", "Si", "Si", "Sn", "Si", "Si", "Si", "Si", "Si", "Si", "Sn", "Si", "Sn", "Si", "Si", "Si", "Si", "Si", "Si", "Si", "Si", "Si", "Si", "Si", "Si", "Si", "Si", "Si", "Si", "Ge", "Si", "Si", "Si", "Ge", "Ge", "Si", "Si", "Ge", "Si", "Si", "Si", "Si", "Si", "Si", "Ge", "Ge", "Si", "Ge", "Si", "Si", "Ge", "Ge", "Ge", "Si", "Si", "Si", "Ge", "Si", "Ge", "Ge", "Si", "Ge", "Si", "Si", "Si", "Ge", "Si", "Si", "Si", "Ge", "Si", "Ge", "Si", "Si", "Si", "Si", "Ge"], "positions_A": [[-0.014, 7.913, 0.698], [1.978, 7.914, 2.002], [1.984, 1.944, 3.365], [0.028, 1.952, 4.707], [0.028, 7.918, 6.082], [1.956, 0.014, 7.498], [1.969, 1.973, 8.909], [0.138, 1.966, 10.406], [-0.005, 3.952, 0.723], [1.98, 3.949, 2.055], [1.979, 5.961, 3.337], [0.051, 5.949, 4.712], [0.139, 3.94, 5.982], [1.95, 3.936, 7.489], [1.865, 5.936, 8.792], [0.038, 5.969, 10.296], [3.971, 0.014, 0.719], [5.936, -0.002, 2.075], [5.931, 1.973, 3.423], [3.93, 1.952, 4.753], [3.933, 7.887, 6.125], [5.962, 7.835, 7.394], [5.928, 1.869, 9.017], [3.805, 1.962, 10.416], [3.962, 3.937, 0.737], [5.935, 3.951, 2.08], [5.934, 5.932, 3.427], [3.904, 5.949, 4.72], [3.812, 3.967, 6.027], [5.954, 4.04, 7.396], [6.067, 6.063, 8.894], [3.938, 5.961, 10.293], [0.058, 7.906, 11.723], [1.962, 7.912, 13.147], [1.954, 1.996, 14.441], [-0.01, 1.987, 15.763], [0.027, 3.981, 11.673], [1.957, 3.968, 13.088], [1.979, 5.925, 14.441], [-0.014, 5.933, 15.728], [3.904, 0.095, 11.821], [5.952, 0.025, 13.047], [5.96, 1.987, 14.407], [3.966, 2.009, 15.74], [3.93, 3.87, 11.775], [5.955, 3.938, 13.032], [5.932, 5.933, 14.368], [3.969, 5.91, 15.743], [-0.009, -0.005, 17.121], [1.978, 0.001, 18.497], [1.984, 1.987, 19.822], [0.038, 2.012, 21.187], [0.018, 7.905, 22.519], [2.006, 0.0, 23.969], [1.958, 2.012, 25.318], [0.035, 1.983, 26.691], [-0.01, 3.967, 17.125], [2.008, 3.959, 18.469], [1.967, 5.929, 19.805], [0.014, 5.901, 21.155], [0.042, 3.965, 22.539], [1.976, 3.956, 23.939], [2.012, 5.9, 25.31], [0.037, 5.93, 26.683], [3.964, 7.914, 17.113], [5.935, 7.894, 18.509], [5.927, 1.993, 19.855], [3.916, 1.984, 21.209], [3.939, 0.029, 22.546], [5.909, 0.005, 23.913], [5.96, 1.988, 25.34], [3.924, 2.014, 26.723], [3.965, 3.961, 17.106], [5.904, 3.981, 18.477], [5.945, 5.925, 19.834], [3.942, 5.932, 21.203], [3.917, 3.929, 22.566], [5.94, 3.951, 23.883], [5.9, 5.925, 25.331], [3.919, 5.898, 26.714], [0.022, 0.026, 28.093], [1.975, 0.001, 29.508], [1.987, 1.982, 30.84], [0.011, 1.983, 32.175], [0.016, 3.93, 28.099], [1.998, 3.954, 29.489], [1.951, 5.93, 30.818], [-0.01, 5.926, 32.167], [3.937, 7.88, 28.101], [5.941, 7.891, 29.449], [5.925, 1.983, 30.804], [3.945, 1.979, 32.193], [3.941, 3.986, 28.115], [5.917, 3.978, 29.434], [5.966, 5.929, 30.784], [3.969, 5.93, 32.157]]}, "run_times": ["r²SCAN+rVV10 relaxation of the 32-atom cell in our DFT code, 2 runs (32 atoms): 10 to 18 s each on 16 vCPUs (AMD EPYC, Intel Xeon).", "HSE06 levels of the 32-atom cell in our DFT code, 2 runs (32 atoms): 17 to 25 s each on 16 vCPUs (AMD EPYC).", "r²SCAN+rVV10 relaxation of a random cell of 256 atoms in our DFT code, 8 runs (256 atoms): 97 to 379 s each on 32 vCPUs (AMD EPYC, Intel Xeon).", "HSE06 levels of a random cell of 256 atoms in our DFT code, 4 runs (256 atoms): 14 to 20 s each on one H200.", "HSE06 levels of a random cell of 256 atoms in our DFT code, 4 runs (256 atoms): 18 to 22 s each on one H100."]}